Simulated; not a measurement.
{"formula": "Cs2Co3ScF12", "space_group": "P-1", "property": "band gap", "method": {"name": "HSE06, without phonons or spin–orbit coupling", "program": "dft", "known_error": "In our tests on 44 magnetic insulators of 3d metals, HSE06 missed the measured gap, mostly an edge of absorption, by 0.7 eV on average, and was usually too wide."}, "notes": ["HSE06 can hold up moments and open a false gap in a compound that is really a metal, as many with one d electron or a mixed valence are.", "Coordinates of k are in the reciprocal axes of the conventional cell.", "The remaining notes are on the crystal's structure and ground state.", "r²SCAN+U can choose the wrong magnetic order, or give one to a crystal that really has none.", "With a U, an order of the d orbitals can distort a crystal far more than it really does."], "caution": "The crystal's structure or ground state is in some doubt; see the notes after the results.", "values": {"band_gap_eV": 1.42, "gap_type": "direct", "valence_top_at": "zone-boundary point k = (0.5, 0, 0)", "conduction_bottom_at": "zone-boundary point k = (0.5, 0, 0)", "least_direct_gap_eV": 1.42, "sizes_of_the_largest_moments_within_atomic_spheres_μB": {"Co": 3.18, "F": 0.12}}, "structure": {"cell": {"a": 7.336, "b": 7.36, "c": 7.458, "alpha": 60.96, "beta": 61.01, "gamma": 60.45}, "sites": [["Cs", "2i", 0.3805, 0.3838, 0.3516], ["Co", "1a", 0, 0, 0], ["Co", "1c", 0, 0.5, 0], ["Co", "1d", 0.5, 0, 0], ["Sc", "1b", 0, 0, 0.5], ["F", "2i", 0.0733, 0.6794, 0.6762], ["F", "2i", 0.0836, 0.0669, 0.6748], ["F", "2i", 0.0871, 0.6808, 0.0567], ["F", "2i", 0.3217, 0.9296, 0.3089], ["F", "2i", 0.327, 0.3081, 0.9404], ["F", "2i", 0.3267, 0.9389, 0.9323]], "relaxed_in": "r²SCAN+U (U = 2.3 eV on Co)", "starting_structure": "a calculated one from the Alexandria database"}, "ground_state": {"method": "r²SCAN+U", "program": "dft", "energy_above_hull_meV_per_atom": 0, "band_gap_eV": 0.48, "magnetic_order": "ferrimagnetic", "kind_of_order_is_decided_in_this_method": false}, "notes_on_the_results": {"notes": ["Both edges belong to the minority spin.", "The conduction bands are as low at the zone-boundary point k = (0.5, 0.5, 0.5), to within 0.01 eV.", "The remaining notes are on the crystal's structure and ground state.", "The crystal's relaxation began in space group R-3m with 18 atoms in the primitive cell, and didn't keep that symmetry.", "The magnetic order is undecided, since the runs disagree on how the lowest states rank.", "Against the structure on which the magnetic orders were first compared, the lowest one's relaxation shifts atoms by up to 0.12 Å."]}, "run_times": {"this_property": ["HSE06 single point with band energies (18 atoms, 3×3×3 k-mesh, bands at 7 k-points, spin-polarised): 2.0 min on 16 vCPUs (Intel Xeon)."]}}